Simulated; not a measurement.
{"formula": "Mo2N", "space_group": "Pmmn", "property": "electron–phonon coupling and superconductivity", "method": {"name": "Harmonic phonons and their coupling to the electrons by linear response in r²SCAN, without spin–orbit coupling, and then the isotropic Eliashberg equations, with an assumed μ* of 0.13, the conventional value (arXiv:cond-mat/9604124), which we take at the phonons' root mean square energy", "program": "dft", "known_error": "In our tests on 39 superconductors it gave 0.3 to 5.5 times the measured transition temperature, and typically 1.3 times, on 20 its λ was typically 1.5 times the value inferred from experiment, and a few metals that hardly superconduct, or don't, got transitions of up to 12 K."}, "notes": ["The mesh of phonons stands for a supercell 12 Å wide. The electrons' smearing of 0.4 eV, with which the phonons were calculated, can hide a weak charge-density wave. For the sums over the Fermi surface, the phonons and their coupling were interpolated onto a much denser mesh.", "With an eighth of the points on the mesh for the Fermi surface, λ comes out within 1%, and the transition within 0.1 K. The full mesh's density of states is within 3% of the converged one. The phonons' own mesh wasn't refined. At q = (0, 0, 0.5), q = (0, 0.5, 0.5), q = (0.5, 0, 0.5) and q = (0.5, 0.5, 0.5) in the reciprocal axes of the cell that is given, where a distortion would double the primitive cell, the phonons are merely interpolated, so an instability there could be missed.", "Our own script gets the gap at 0 K, which is Δ and not 2Δ, from the isotropic transition by Mitrović's fit, the coherence length from that gap, and the penetration depth from λ and the plasma energy, as means over directions for a crystal without defects."], "caution": "Some of these results are doubtful; see the notes after them.", "structure": {"origin_choice": 2, "cell": {"a": 2.882, "b": 4.187, "c": 5.944}, "sites": [["Mo", "2a", 0.25, 0.25, 0.1166], ["Mo", "2a", 0.25, 0.25, 0.6646], ["N", "2b", 0.25, 0.75, 0.6208]], "relaxed_in": "r²SCAN", "starting_structure": "a calculated one from the Open Quantum Materials Database"}, "values": {"electron_phonon_coupling_lambda": 0.44, "lambda_by_the_element_that_moves": {"Mo": 0.37, "N": 0.07}, "three_lowest_branches_share_of_lambda_percent": 27, "most_strongly_coupled_share_of_the_zone_that_gives_half_of_lambda_percent": 38, "superconducting_temperature_K": 0.92, "superconducting_temperature_at_other_mu_star_K": {"0.10": 1.9, "0.16": 0.37}, "superconducting_temperature_anisotropic_K": 0.87, "superconducting_temperature_by_mcmillans_formula_K": 1.1, "superconducting_temperature_by_allen_and_dynes_formula_K": 1.1, "superconducting_gap_meV": 0.14, "london_penetration_depth_nm": 54, "coherence_length_nm": 540, "sommerfeld_coefficient_with_phonon_enhancement_mJ_per_K2_per_mol_of_formula_units": 3.3, "states_of_both_spins_at_fermi_level_per_eV_per_atom": 0.33, "plasma_energy_eV": 4.3, "root_mean_square_fermi_speed_1e6_m_per_s": 0.51, "coupling_weighted_logarithmic_mean_phonon_energy_meV": 26, "coupling_weighted_root_mean_square_phonon_energy_meV": 33, "lambda_times_mean_square_phonon_energy_meV2": 480, "phonon_energy_below_which_half_of_lambda_lies_meV": 25, "highest_phonon_energy_meV": 79}, "measured": ["Measured on Mo2N (phase not stated): superconducting temperature 5 K (half of normal resistance lost).", "Measured on Mo2N (γ, Fm-3m): superconducting temperature 5 K."], "ground_state": {"method": "r²SCAN", "program": "dft", "energy_above_hull_meV_per_atom": 2, "magnetic_order": "none"}, "notes_on_the_results": {"notes": ["The anisotropic transition temperature is from equations that let the gap vary over the Fermi surface, and follow the density of states away from the Fermi level. At a quarter of that temperature, the middle 90% of the states at the Fermi level have gaps of 0.113 to 0.157 meV, a spread of 33% of their mean. With a transition under 1 K, that spread is unsure, and isn't among the values."]}, "run_times": {"this_property": ["r²SCAN single point, 2 runs (6 atoms): 5 s (120 k-points) and 11 s (1,152 k-points) on 4 vCPUs (AMD EPYC).", "r²SCAN relaxation (6 atoms, 540 k-points, 4 steps): 12 s on 4 vCPUs (AMD EPYC).", "r²SCAN DFPT electron–phonon coupling with its ground state, Boltzmann resistivity and Eliashberg equations (6 atoms, 432 k-points, 16-point q-mesh, 8,192-point fine k- and q-mesh): 18 min on 60 vCPUs (Intel Xeon).", "Together these used 18 vCPU-hours."]}}